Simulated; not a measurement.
{"series": "Core levels of the products of the adsorption of SiH2Cl2 on AlN(10-10)", "what_changes": "how the surface is ended", "about": "These values are gathered from the members' own records, and the series may have further members that aren't given here. A pair of members is compared in the methods that have both. The methods disagree on it if two put it in opposite orders, each by more than any stated margin, and it's otherwise too close to tell if one is within that margin. Signs are counted likewise. A percentage is null where the mean size is within the margin. Agreement between methods doesn't show that they're right.", "quantities": [{"quantity": "Si 2p3/2 binding energy from the clean face's vacuum level, in eV", "methods_and_checks": ["Plane-wave PAW DFT in VASP 6.6.1, as the difference of total energies with and without a core hole, corrected on a surface for the hole's periodic images. Each functional takes the same structure, which r²SCAN+rVV10 in our DFT code relaxed, mostly from a learned potential's proposal. Each element's binding energies are tied to one measured line, so the functionals' agreement on their size shows little, and it's their changes between members that test them. The runs have a frozen core, and on our test molecules r²SCAN's 2p shifts of Al, Si, P and S were on average 6 to 7% larger than all-electron PySCF's, by up to 0.6 eV, and some metals' were off by as large a share or more. A small shift whose initial- and final-state parts nearly cancel can be off by a larger one. A member with unlike atoms of an element gives the sort that its note names. Unless the quantity names an element, that atom can be of another element from one member to the next, as the one that binds comes first. Outside metals each face has its own zero, its vacuum level, so a change of binding energy between faces includes that of their potentials, and spectra wouldn't show it as it stands. Members can differ in their site and coverage, and their own records have the known errors."], "members": [{"member": "bare AlN(10-10)", "note": "2p3/2 of Si in ClH2Si, bonded to 2 H and Cl, and to N of the surface; its sort is unchecked against measurements", "r²SCAN": 106.8, "HSE06": 106.85, "PBEsol": 106.7}, {"member": "AlN(10-10), with one F on each top Al and one H on each top N", "note": "2p3/2 of Si in ClH2Si, bonded to 2 H and Cl, and to F of the surface; its sort is unchecked against measurements", "r²SCAN": 109.03, "HSE06": 109.09, "PBEsol": 108.83}], "agreement": {"margin": 0.1, "all methods": {"on_each_member's_sign": {"agree": 2, "disagree": 0}, "on_each_pair's_order": {"agree": 1, "disagree": 0}}, "HSE06 against r²SCAN": {"on_each_member's_sign": {"agree": 2, "disagree": 0}, "on_each_pair's_order": {"agree": 1, "disagree": 0}, "mean_difference": 0.055, "mean_absolute_difference_as_percent_of_the_mean_size": 0.1, "mean_absolute_difference_in_changes_between_members_as_percent_of_their_mean_size": 0.4}, "PBEsol against r²SCAN": {"on_each_member's_sign": {"agree": 2, "disagree": 0}, "on_each_pair's_order": {"agree": 1, "disagree": 0}, "mean_difference": -0.15, "mean_absolute_difference_as_percent_of_the_mean_size": 0.1, "mean_absolute_difference_in_changes_between_members_as_percent_of_their_mean_size": 4.5}}}, {"quantity": "shift from free SiH2Cl2's Si bonded to 2 H and 2 Cl, in eV", "methods_and_checks": ["Plane-wave PAW DFT in VASP 6.6.1, as the difference of total energies with and without a core hole, corrected on a surface for the hole's periodic images. Each functional takes the same structure, which r²SCAN+rVV10 in our DFT code relaxed, mostly from a learned potential's proposal. Each element's binding energies are tied to one measured line, so the functionals' agreement on their size shows little, and it's their changes between members that test them. The runs have a frozen core, and on our test molecules r²SCAN's 2p shifts of Al, Si, P and S were on average 6 to 7% larger than all-electron PySCF's, by up to 0.6 eV, and some metals' were off by as large a share or more. A small shift whose initial- and final-state parts nearly cancel can be off by a larger one. A member with unlike atoms of an element gives the sort that its note names. Unless the quantity names an element, that atom can be of another element from one member to the next, as the one that binds comes first. Outside metals each face has its own zero, its vacuum level, so a change of binding energy between faces includes that of their potentials, and spectra wouldn't show it as it stands. Members can differ in their site and coverage, and their own records have the known errors."], "members": [{"member": "bare AlN(10-10)", "note": "2p3/2 of Si in ClH2Si, bonded to 2 H and Cl, and to N of the surface; counted from free SiH2Cl2's Si bonded to 2 H and 2 Cl; its sort is unchecked against measurements", "r²SCAN": -2.05, "HSE06": -2.03, "PBEsol": -2.04}, {"member": "AlN(10-10), with one F on each top Al and one H on each top N", "note": "2p3/2 of Si in ClH2Si, bonded to 2 H and Cl, and to F of the surface; counted from free SiH2Cl2's Si bonded to 2 H and 2 Cl; its sort is unchecked against measurements", "r²SCAN": 0.18, "HSE06": 0.2, "PBEsol": 0.09}], "agreement": {"margin": 0.1, "all methods": {"on_each_member's_sign": {"agree": 1, "disagree": 0, "too_close_to_tell": 1}, "on_each_pair's_order": {"agree": 1, "disagree": 0}}, "HSE06 against r²SCAN": {"on_each_member's_sign": {"agree": 2, "disagree": 0}, "on_each_pair's_order": {"agree": 1, "disagree": 0}, "mean_difference": 0.02, "mean_absolute_difference_as_percent_of_the_mean_size": 1.8, "mean_absolute_difference_in_changes_between_members_as_percent_of_their_mean_size": 0.0}, "PBEsol against r²SCAN": {"on_each_member's_sign": {"agree": 1, "disagree": 0, "too_close_to_tell": 1}, "on_each_pair's_order": {"agree": 1, "disagree": 0}, "mean_difference": -0.04, "mean_absolute_difference_as_percent_of_the_mean_size": 4.5, "mean_absolute_difference_in_changes_between_members_as_percent_of_their_mean_size": 4.5}}}, {"quantity": "Cl 2p3/2 binding energy from the clean face's vacuum level, in eV", "methods_and_checks": ["Plane-wave PAW DFT in VASP 6.6.1, as the difference of total energies with and without a core hole, corrected on a surface for the hole's periodic images. Each functional takes the same structure, which r²SCAN+rVV10 in our DFT code relaxed, mostly from a learned potential's proposal. Each element's binding energies are tied to one measured line, so the functionals' agreement on their size shows little, and it's their changes between members that test them. The runs have a frozen core, and on our test molecules r²SCAN's 2p shifts of Al, Si, P and S were on average 6 to 7% larger than all-electron PySCF's, by up to 0.6 eV, and some metals' were off by as large a share or more. A small shift whose initial- and final-state parts nearly cancel can be off by a larger one. A member with unlike atoms of an element gives the sort that its note names. Unless the quantity names an element, that atom can be of another element from one member to the next, as the one that binds comes first. Outside metals each face has its own zero, its vacuum level, so a change of binding energy between faces includes that of their potentials, and spectra wouldn't show it as it stands. Members can differ in their site and coverage, and their own records have the known errors."], "members": [{"member": "bare AlN(10-10)", "note": "2p3/2 of Cl in ClH2Si, bonded to Si, and to Al of the surface; its sort is unchecked against measurements", "r²SCAN": 205.02, "HSE06": 204.97, "PBEsol": 205.0}, {"member": "AlN(10-10), with one F on each top Al and one H on each top N", "note": "2p3/2 of Cl, bonded to Al of the surface; its sort is unchecked against measurements", "r²SCAN": 205.24, "HSE06": 205.25, "PBEsol": 205.19}], "agreement": {"margin": 0.1, "all methods": {"on_each_member's_sign": {"agree": 2, "disagree": 0}, "on_each_pair's_order": {"agree": 1, "disagree": 0}}, "HSE06 against r²SCAN": {"on_each_member's_sign": {"agree": 2, "disagree": 0}, "on_each_pair's_order": {"agree": 1, "disagree": 0}, "mean_difference": -0.02, "mean_absolute_difference_as_percent_of_the_mean_size": 0.0, "mean_absolute_difference_in_changes_between_members_as_percent_of_their_mean_size": 27.3}, "PBEsol against r²SCAN": {"on_each_member's_sign": {"agree": 2, "disagree": 0}, "on_each_pair's_order": {"agree": 1, "disagree": 0}, "mean_difference": -0.035, "mean_absolute_difference_as_percent_of_the_mean_size": 0.0, "mean_absolute_difference_in_changes_between_members_as_percent_of_their_mean_size": 13.6}}}, {"quantity": "shift from free SiH2Cl2's Cl bonded to Si, in eV", "methods_and_checks": ["Plane-wave PAW DFT in VASP 6.6.1, as the difference of total energies with and without a core hole, corrected on a surface for the hole's periodic images. Each functional takes the same structure, which r²SCAN+rVV10 in our DFT code relaxed, mostly from a learned potential's proposal. Each element's binding energies are tied to one measured line, so the functionals' agreement on their size shows little, and it's their changes between members that test them. The runs have a frozen core, and on our test molecules r²SCAN's 2p shifts of Al, Si, P and S were on average 6 to 7% larger than all-electron PySCF's, by up to 0.6 eV, and some metals' were off by as large a share or more. A small shift whose initial- and final-state parts nearly cancel can be off by a larger one. A member with unlike atoms of an element gives the sort that its note names. Unless the quantity names an element, that atom can be of another element from one member to the next, as the one that binds comes first. Outside metals each face has its own zero, its vacuum level, so a change of binding energy between faces includes that of their potentials, and spectra wouldn't show it as it stands. Members can differ in their site and coverage, and their own records have the known errors."], "members": [{"member": "bare AlN(10-10)", "note": "2p3/2 of Cl in ClH2Si, bonded to Si, and to Al of the surface; counted from free SiH2Cl2's Cl bonded to Si; its sort is unchecked against measurements", "r²SCAN": -1.43, "HSE06": -1.47, "PBEsol": -1.46}, {"member": "AlN(10-10), with one F on each top Al and one H on each top N", "note": "2p3/2 of Cl, bonded to Al of the surface; counted from free SiH2Cl2's Cl bonded to Si; its sort is unchecked against measurements", "r²SCAN": -1.22, "HSE06": -1.19, "PBEsol": -1.26}], "agreement": {"margin": 0.1, "all methods": {"on_each_member's_sign": {"agree": 2, "disagree": 0}, "on_each_pair's_order": {"agree": 1, "disagree": 0}}, "HSE06 against r²SCAN": {"on_each_member's_sign": {"agree": 2, "disagree": 0}, "on_each_pair's_order": {"agree": 1, "disagree": 0}, "mean_difference": -0.005, "mean_absolute_difference_as_percent_of_the_mean_size": 2.6, "mean_absolute_difference_in_changes_between_members_as_percent_of_their_mean_size": 33.3}, "PBEsol against r²SCAN": {"on_each_member's_sign": {"agree": 2, "disagree": 0}, "on_each_pair's_order": {"agree": 1, "disagree": 0}, "mean_difference": -0.035, "mean_absolute_difference_as_percent_of_the_mean_size": 2.6, "mean_absolute_difference_in_changes_between_members_as_percent_of_their_mean_size": 4.8}}}, {"quantity": "shift from the substrate's own line, of a surface atom that the species has changed, in eV", "methods_and_checks": ["Plane-wave PAW DFT in VASP 6.6.1, as the difference of total energies with and without a core hole, corrected on a surface for the hole's periodic images. Each functional takes the same structure, which r²SCAN+rVV10 in our DFT code relaxed, mostly from a learned potential's proposal. Each element's binding energies are tied to one measured line, so the functionals' agreement on their size shows little, and it's their changes between members that test them. The runs have a frozen core, and on our test molecules r²SCAN's 2p shifts of Al, Si, P and S were on average 6 to 7% larger than all-electron PySCF's, by up to 0.6 eV, and some metals' were off by as large a share or more. A small shift whose initial- and final-state parts nearly cancel can be off by a larger one. A member with unlike atoms of an element gives the sort that its note names. Unless the quantity names an element, that atom can be of another element from one member to the next, as the one that binds comes first. Outside metals each face has its own zero, its vacuum level, so a change of binding energy between faces includes that of their potentials, and spectra wouldn't show it as it stands. Members can differ in their site and coverage, and their own records have the known errors."], "members": [{"member": "bare AlN(10-10)", "note": "2p3/2 of surface Al bonded to 3 N, and to Cl of the species; the mean of 1 at 0.47 and 1 at 1.26 in r²SCAN; its sort is unchecked against measurements", "r²SCAN": 0.87, "HSE06": 0.89, "PBEsol": 0.81}, {"member": "AlN(10-10), with one F on each top Al and one H on each top N", "note": "2p3/2 of surface Al bonded to 3 N, and to Cl of the species; its sort is unchecked against measurements", "r²SCAN": 0.35, "HSE06": 0.36, "PBEsol": 0.34}], "agreement": {"margin": 0.1, "all methods": {"on_each_member's_sign": {"agree": 2, "disagree": 0}, "on_each_pair's_order": {"agree": 1, "disagree": 0}}, "HSE06 against r²SCAN": {"on_each_member's_sign": {"agree": 2, "disagree": 0}, "on_each_pair's_order": {"agree": 1, "disagree": 0}, "mean_difference": 0.015, "mean_absolute_difference_as_percent_of_the_mean_size": 2.5, "mean_absolute_difference_in_changes_between_members_as_percent_of_their_mean_size": 1.9}, "PBEsol against r²SCAN": {"on_each_member's_sign": {"agree": 2, "disagree": 0}, "on_each_pair's_order": {"agree": 1, "disagree": 0}, "mean_difference": -0.035, "mean_absolute_difference_as_percent_of_the_mean_size": 5.7, "mean_absolute_difference_in_changes_between_members_as_percent_of_their_mean_size": 9.6}}}]}